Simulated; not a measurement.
{"material": "amorphous SiO₂/largely crystalline HfO₂ with an oxide layer of 50% Ga and 50% Tc", "family": "dipole layers between amorphous silica and largely crystalline hafnia", "design": {"dopant": "Ga", "codopant": "Tc", "share": 50}, "added_cations_1e14_per_cm2": {"Ga": 3.63, "Tc": 3.63}, "method": "Learned potentials made this structure. NEP89 quenched the two films, and PET-MAD relaxed them, and then, with every mass set to 25 u, melted the middle of the stack at 5000 K, held it at 3200 K for 4.5 ps, cooled it to 1400 K in 9 ps and then to 100 K, and relaxed it. r²SCAN at 500 eV (PAW, Γ point, dipole correction) then relaxed it for up to 12 steps, towards 0.12 eV/Å. Atoms tagged 0 stayed where the potentials put them, and those tagged 2 moved as one body. The undoped stacks' and crystalline oxides' values were calculated beforehand in the DFT code, with the same PAW files. A threshold shift is the vacuum step of a blank, which is the same stack with a layer of HfO₂, less this stack's. In trials with Tc alone, no chain of bonds joined the silica to the hafnia in 8 of 11 cells. The shift of such a cell is that of two separate faces with the oxide between them, and not of a bonded gate stack.", "check_against_measurements": "This method missed its check: for six elements, differences between mean shifts were 0.32 V off, where 0.25 was allowed and predicting no change gives 0.44. That supports a large change's direction, and not its size. The other quantities are unchecked. No measured shift was compared for Ga. No measured shift was compared for Tc.", "limits": "There is no silicon channel, gate metal or fixed charge, and the layer was put at the interface by hand. The potentials have no explicit long-range electrostatics. PET-MAD's energies favour large dipoles more than r²SCAN's do, so it probably exaggerates differences between layers. The slab's free faces can set its gap. The melt's height is fixed by an assumed volume for each oxide, which the added thickness mostly repeats.", "note": "This is one small glass. Its step scatters from glass to glass by 0.6 to 1.2 V, depending on the layer, so only the mean of many is a prediction. A state's shares are as the DFT code divides it among the atoms, and another division would give other shares.", "zero_of_the_shifts": "The blank only adds HfO₂ to HfO₂, which should shift nothing, yet its vacuum step lies 0.26 ± 0.05 V from that of the stack with no layer, for an unknown cause. So the zero of these shifts is unsure by about that much, and those from the blank were mostly more negative than the measured ones. This layer's mean shift is negative from the blank and positive from the stack with no layer, so the calculation doesn't show which way it moves a threshold.", "threshold_shift_of_all_cells_V": {"mean": -0.066, "standard_error": 0.079, "cells": 108, "mean_from_the_stack_with_no_layer": 0.228}, "r2SCAN": {"vacuum_step_hafnia_less_silica_eV": -1.47, "slab_gap_eV": 1.626, "highest_filled_state_shares": {"Si": 0.0, "O": 0.94, "Hf": 0.06, "Ga": 0.0, "Tc": 0.0}, "lowest_empty_state_shares": {"Si": 0.01, "O": 0.5, "Hf": 0.0, "Ga": 0.01, "Tc": 0.49}, "threshold_shift_V": -0.135, "largest_force_left_eV_per_angstrom": 0.227, "dopants": {"Ga": {"effective_coordination_number": 3.97, "oxygen_bond_angstrom": 1.852, "share_of_its_oxygens_on_Si": 0.29, "share_of_its_oxygens_on_Hf": 0.59}, "Tc": {"effective_coordination_number": 3.93, "oxygen_bond_angstrom": 1.715, "share_of_its_oxygens_on_Si": 0.06, "share_of_its_oxygens_on_Hf": 0.38}}, "Si_O_Si_bridges": 43, "oxygens_on_one_Si": 10, "O_O_bonds": 0}, "structure_from_the_learned_potentials": {"cell_angstrom": [10.5, 10.5, 31.0], "elements": "Si Si O O Si O O Si O Si Si Si O O O O Si Si O O O O Si O O O O O Si O Si O O O O O Si O Si O Si O O O O O O O O O Si O Si Si Si Si O Si O O O O O Si Si O O O O O O Si O Hf O Hf O O O O O O O O O Hf O Hf Hf O O O O O O Hf Hf O Hf Hf O O O O O O Hf Hf O Hf Hf Hf O O Hf O Hf O O Hf O Hf O O Hf Hf O Hf O O O O O O Hf O O O O Hf O Hf O O Ga O O O O O O Ga O O O Ga Tc O O O Tc O Ga Tc O O O Tc O O O O", "tags": "0110000100011010001011010101101001010110101110000001011100011110110101012221211111212112122112121111211222211121222122222222121122211122112211111111111111111111111111111111", "positions_angstrom": [[4.136, 7.156, 6.537], [7.147, 9.724, 12.04], [8.647, 5.492, 13.956], [8.192, 3.64, 8.855], [0.783, 10.255, 6.189], [3.46, 0.611, 9.221], [5.888, 6.121, 8.756], [3.864, 6.366, 11.817], [10.328, 5.417, 8.134], [1.398, 2.364, 6.682], [1.23, 7.497, 6.108], [5.163, 8.059, 13.873], [7.844, 8.418, 11.299], [1.045, 3.868, 6.258], [2.654, 2.892, 10.303], [9.166, 0.664, 9.054], [3.33, 0.616, 7.614], [4.938, 7.411, 9.152], [6.246, 7.641, 14.991], [4.761, 0.127, 7.074], [8.247, 3.844, 11.808], [2.3, 5.857, 18.163], [5.347, 4.935, 7.734], [3.577, 0.811, 11.649], [4.253, 4.158, 8.643], [5.972, 9.149, 12.976], [7.31, 9.97, 7.29], [1.129, 6.224, 10.15], [8.996, 7.377, 10.833], [4.71, 5.647, 6.418], [8.802, 4.117, 10.291], [0.608, 2.029, 8.063], [0.932, 1.259, 5.554], [1.022, 0.874, 10.397], [3.703, 7.352, 8.096], [4.102, 4.865, 11.255], [5.804, 9.42, 7.358], [5.233, 2.582, 10.535], [10.068, 9.786, 15.784], [8.168, 1.87, 6.908], [10.403, 1.668, 9.479], [9.794, 10.191, 6.785], [9.644, 2.945, 13.788], [6.278, 0.191, 11.014], [2.33, 6.542, 12.347], [0.265, 6.257, 5.665], [1.03, 7.616, 7.738], [5.348, 8.243, 6.29], [2.071, 10.156, 7.207], [5.714, 8.797, 8.862], [7.937, 3.423, 7.282], [10.071, 3.05, 10.261], [8.584, 0.428, 7.532], [2.59, 1.269, 10.424], [4.067, 3.678, 10.172], [0.849, 6.236, 11.766], [6.418, 3.913, 7.105], [10.377, 4.962, 6.572], [2.784, 7.264, 5.68], [4.304, 7.385, 10.626], [1.097, 9.845, 15.322], [8.733, 5.786, 10.4], [8.371, 3.256, 18.276], [0.256, 6.779, 8.902], [5.149, 1.25, 11.452], [4.86, 6.686, 13.032], [2.973, 2.084, 6.984], [9.645, 7.853, 9.418], [0.846, 8.879, 5.338], [0.204, 4.884, 12.38], [8.918, 4.305, 6.327], [9.284, 4.319, 13.036], [3.484, 0.173, 25.598], [10.104, 7.17, 24.135], [5.97, 1.921, 23.834], [8.482, 8.581, 18.384], [5.968, 5.42, 23.842], [1.736, 8.694, 19.852], [3.305, 9.0, 17.24], [4.261, 3.913, 21.514], [3.158, 1.279, 17.054], [9.685, 8.931, 20.029], [0.719, 8.919, 23.842], [4.096, 5.845, 15.993], [0.716, 5.421, 23.848], [9.024, 1.458, 17.858], [6.919, 8.674, 19.748], [2.191, 1.921, 25.226], [5.183, 3.165, 19.875], [8.733, 3.669, 25.603], [8.693, 1.926, 23.639], [4.574, 6.971, 21.778], [9.799, 0.136, 22.056], [3.446, 1.928, 23.642], [7.544, 0.1, 18.309], [10.104, 3.67, 24.132], [0.637, 10.405, 20.451], [6.485, 4.838, 20.076], [8.655, 4.548, 19.784], [8.466, 1.688, 21.503], [5.969, 8.92, 23.839], [2.064, 6.628, 21.313], [7.243, 2.244, 15.084], [3.445, 8.918, 23.646], [3.482, 3.67, 25.601], [8.691, 5.42, 23.646], [2.19, 5.419, 25.231], [3.013, 8.588, 21.475], [4.376, 9.278, 20.245], [6.275, 6.824, 20.426], [2.19, 8.919, 25.23], [8.362, 8.719, 21.639], [8.733, 0.173, 25.593], [8.731, 7.17, 25.605], [7.439, 8.919, 25.227], [5.034, 3.944, 17.926], [10.107, 0.171, 24.126], [6.291, 3.669, 25.652], [3.441, 5.42, 23.645], [7.441, 1.921, 25.223], [3.481, 7.17, 25.6], [4.857, 0.171, 24.128], [6.294, 0.172, 25.652], [1.041, 3.669, 25.658], [0.312, 7.002, 20.261], [7.439, 5.419, 25.23], [3.779, 8.708, 14.318], [8.06, 6.973, 15.192], [1.044, 0.171, 25.653], [1.041, 7.172, 25.662], [6.291, 7.171, 25.655], [9.592, 1.268, 19.793], [2.066, 10.298, 21.803], [1.781, 0.811, 19.117], [4.853, 3.67, 24.127], [8.693, 8.916, 23.644], [0.054, 7.443, 18.096], [10.0, 7.386, 22.029], [0.719, 1.922, 23.839], [4.854, 7.168, 24.129], [5.458, 6.686, 18.268], [3.371, 10.213, 18.709], [6.791, 2.23, 20.499], [9.093, 3.581, 21.476], [2.566, 8.828, 15.613], [7.202, 10.467, 21.509], [4.612, 3.102, 15.308], [10.182, 7.378, 11.968], [8.08, 7.203, 17.109], [1.606, 7.119, 15.734], [2.868, 3.196, 19.118], [3.388, 5.477, 21.764], [9.317, 0.75, 15.581], [9.244, 8.577, 15.069], [6.755, 5.226, 16.151], [6.331, 0.082, 19.823], [5.581, 1.859, 14.76], [10.48, 5.077, 16.627], [5.196, 0.429, 15.53], [0.041, 5.166, 19.644], [5.322, 5.45, 17.055], [4.876, 1.112, 19.218], [8.741, 1.436, 13.989], [1.01, 6.299, 17.157], [7.122, 7.289, 22.084], [5.524, 1.754, 12.978], [8.196, 0.171, 12.825], [2.159, 2.55, 17.668], [2.362, 3.757, 16.521], [0.425, 2.287, 17.52], [9.854, 9.827, 17.426], [8.4, 6.656, 19.796]]}, "structure_after_r2SCAN": {"cell_angstrom": [10.5, 10.5, 31.0], "elements": "Si Si O O Si O O Si O Si Si Si O O O O Si Si O O O O Si O O O O O Si O Si O O O O O Si O Si O Si O O O O O O O O O Si O Si Si Si Si O Si O O O O O Si Si O O O O O O Si O Hf O Hf O O O O O O O O O Hf O Hf Hf O O O O O O Hf Hf O Hf Hf O O O O O O Hf Hf O Hf Hf Hf O O Hf O Hf O O Hf O Hf O O Hf Hf O Hf O O O O O O Hf O O O O Hf O Hf O O Ga O O O O O O Ga O O O Ga Tc O O O Tc O Ga Tc O O O Tc O O O O", "tags": "0110000100011010001011010101101001010110101110000001011100011110110101012221211111212112122112121111211222211121222122222222121122211122112211111111111111111111111111111111", "positions_angstrom": [[4.136, 7.156, 6.537], [7.144, 9.531, 12.157], [8.949, 4.921, 14.153], [8.192, 3.64, 8.855], [0.783, 10.255, 6.189], [3.46, 0.611, 9.221], [5.888, 6.121, 8.756], [3.893, 6.29, 11.799], [10.328, 5.417, 8.134], [1.398, 2.364, 6.682], [1.23, 7.497, 6.108], [5.367, 7.715, 13.985], [7.81, 8.254, 11.354], [1.045, 3.868, 6.258], [2.68, 2.846, 10.312], [9.166, 0.664, 9.054], [3.33, 0.616, 7.614], [4.938, 7.411, 9.152], [6.588, 7.124, 14.859], [4.761, 0.127, 7.074], [8.36, 3.662, 11.843], [2.51, 4.979, 18.484], [5.347, 4.935, 7.734], [3.583, 0.752, 11.672], [4.253, 4.158, 8.643], [5.98, 8.938, 13.099], [7.31, 9.97, 7.29], [1.129, 6.191, 10.141], [8.985, 7.245, 10.888], [4.71, 5.647, 6.418], [8.818, 4.035, 10.31], [0.608, 2.029, 8.063], [0.932, 1.259, 5.554], [1.035, 0.828, 10.394], [3.703, 7.352, 8.096], [4.135, 4.806, 11.22], [5.804, 9.42, 7.358], [5.253, 2.499, 10.585], [10.336, 9.153, 15.966], [8.168, 1.87, 6.908], [10.429, 1.634, 9.471], [9.794, 10.191, 6.785], [9.97, 2.458, 13.563], [6.282, 0.072, 11.186], [2.357, 6.454, 12.334], [0.265, 6.257, 5.665], [1.03, 7.616, 7.738], [5.348, 8.243, 6.29], [2.071, 10.156, 7.207], [5.714, 8.797, 8.862], [7.937, 3.423, 7.282], [10.122, 3.03, 10.221], [8.584, 0.428, 7.532], [2.603, 1.228, 10.446], [4.101, 3.611, 10.163], [0.881, 6.097, 11.761], [6.418, 3.913, 7.105], [10.377, 4.962, 6.572], [2.784, 7.264, 5.68], [4.322, 7.352, 10.636], [1.417, 9.181, 15.7], [8.683, 5.68, 10.453], [8.685, 2.41, 18.76], [0.256, 6.779, 8.902], [5.163, 1.178, 11.535], [4.905, 6.495, 13.016], [2.973, 2.084, 6.984], [9.624, 7.781, 9.485], [0.846, 8.879, 5.338], [0.329, 4.681, 12.332], [8.918, 4.305, 6.327], [9.52, 3.916, 13.022], [3.646, -0.956, 26.023], [10.266, 6.042, 24.56], [6.132, 0.792, 24.26], [8.765, 7.772, 18.678], [6.129, 4.291, 24.267], [1.957, 7.595, 20.281], [3.59, 8.027, 17.666], [4.509, 2.777, 21.991], [3.597, 0.223, 17.5], [9.958, 7.984, 20.367], [0.88, 7.79, 24.267], [4.334, 4.992, 16.436], [0.878, 4.293, 24.273], [9.432, 0.651, 18.38], [7.206, 7.826, 20.06], [2.353, 0.793, 25.652], [5.46, 2.234, 20.305], [8.894, 2.541, 26.028], [8.855, 0.797, 24.064], [4.745, 5.823, 22.306], [10.104, -0.931, 22.471], [3.608, 0.799, 24.068], [7.913, -0.695, 18.718], [10.265, 2.542, 24.557], [0.976, 9.376, 20.881], [6.559, 3.98, 20.543], [8.771, 3.632, 20.34], [8.791, 0.681, 21.948], [6.13, 7.791, 24.264], [2.256, 5.464, 21.674], [7.641, 1.938, 15.005], [3.606, 7.79, 24.071], [3.644, 2.542, 26.026], [8.852, 4.291, 24.071], [2.352, 4.291, 25.656], [3.231, 7.356, 21.903], [4.65, 7.708, 20.565], [6.309, 6.059, 20.753], [2.351, 7.79, 25.655], [8.626, 7.691, 21.998], [8.894, -0.956, 26.018], [8.893, 6.042, 26.03], [7.601, 7.79, 25.652], [5.493, 3.032, 18.289], [10.269, -0.958, 24.551], [6.453, 2.541, 26.077], [3.603, 4.291, 24.07], [7.602, 0.793, 25.648], [3.643, 6.041, 26.025], [5.018, -0.958, 24.553], [6.455, -0.956, 26.078], [1.203, 2.54, 26.084], [0.486, 5.971, 20.608], [7.6, 4.29, 25.655], [4.098, 8.265, 14.767], [8.318, 6.418, 15.314], [1.206, -0.957, 26.078], [1.203, 6.044, 26.087], [6.452, 6.042, 26.08], [9.989, 0.343, 20.259], [2.532, 9.218, 22.096], [2.121, -0.276, 19.503], [5.015, 2.542, 24.552], [8.855, 7.788, 24.069], [0.217, 6.471, 18.412], [10.204, 6.333, 22.396], [0.881, 0.794, 24.264], [5.015, 6.04, 24.554], [5.842, 5.757, 18.563], [3.702, 9.059, 19.253], [7.136, 1.301, 20.846], [9.322, 2.584, 22.0], [2.857, 8.156, 16.024], [7.519, 9.51, 21.93], [5.064, 2.571, 15.704], [10.167, 7.182, 12.025], [8.271, 6.609, 17.242], [1.883, 6.412, 16.083], [3.32, 2.156, 19.544], [3.575, 4.322, 22.202], [9.674, 0.138, 15.65], [9.572, 7.948, 15.186], [7.026, 4.535, 16.346], [6.771, -0.748, 20.214], [5.983, 1.491, 14.816], [10.928, 4.18, 16.8], [5.769, -0.028, 15.462], [0.171, 4.134, 20.097], [5.653, 4.537, 17.358], [5.132, -0.025, 19.814], [9.149, 0.97, 14.117], [1.292, 5.471, 17.423], [7.255, 6.382, 22.38], [5.508, 1.672, 13.093], [8.227, -0.109, 12.976], [2.597, 1.494, 18.088], [2.8, 2.695, 16.946], [0.842, 1.304, 17.933], [10.023, 9.084, 17.596], [8.584, 5.737, 20.142]]}, "run_times": ["melt and quench of 2 cells with the learned potential PET-MAD, 64 runs (172 atoms): 3,094 to 6,171 s each on 4 vCPUs (AMD EPYC, Intel Xeon).", "r²SCAN relaxation, 128 runs (172 atoms): 133 to 1,219 s each on 16 vCPUs (AMD EPYC, Intel Xeon).", "HSE06 single point, 4 runs (172 atoms): 680 to 1,584 s each on 16 vCPUs (AMD EPYC, Intel Xeon)."]}